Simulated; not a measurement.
{"film": "CoSi2", "face": "CoSi₂(110)", "precursor": "Co(CH2CHCH2)(CO)3", "co_reactants": ["Si2H6"], "about": "A calculated cycle of thermal atomic layer deposition (ALD), in growth on one face of the film itself, so it says nothing of nucleation on another material. Its values are calculated, and use a measurement only where they say so. The precursor and the process may never have been tried, and volatility wasn't calculated. * marks an adsorbed species, (g) a gas and (s) a solid. Formulas show which atoms are joined, and no multiple bonds.", "caveat": "In rev-vdW-DF2's tests of this slab with Cl, CO and an adatom, a finer k-mesh than the energies' moved an energy of adsorption by up to 0.03 eV (1.8%), a wider cell (where the site was the same) by 0.02 eV (1.3%), and more held layers by 0.03 eV (1.8%), where the percentages are of those energies' mean size.", "series": ["Thermal ALD on CoSi₂(110) with Si2H6, in which the metal's precursor changes", "Thermal ALD on CoSi₂(110) from Co(CH2CHCH2)(CO)3, in which the co-reactant changes", "Thermal ALD from Co(CH2CHCH2)(CO)3 and Si2H6, in which the film or its face changes"], "conditions": "Co(CH2CHCH2)(CO)3 at 10 Pa for 2 s, then Si2H6 at 100 Pa for 10 s, each followed by 5 s in vacuum.", "method": {"slab": "The slab was cut from the crystal at rev-vdW-DF2's lattice (a = 5.349 Å), and is 7.6 Å thick, with its lowest 60% of atoms held and Co and Si outermost. In rev-vdW-DF2 its surface energy is 16% above that of the lowest face that was tried, (111), at chemical potentials midway between those of the film's equilibria with its two neighbouring solids.", "dft": "Plane-wave PAW DFT in our DFT code. Each adsorbed fragment and each step was calculated alone on a slab about 11 to 14 Å wide. Learned potentials proposed poses and paths, and rev-vdW-DF2 gave the structures and the adsorbates' harmonic vibrations. r²SCAN+rVV10, optB88-vdW and RPBE are single points on those. optB88-vdW is close kin to rev-vdW-DF2, so their agreement shows little. RPBE has no dispersion, and can leave a molecule unbound on those structures, which acts as a false barrier to its landing, so its kinetics means little for bulky precursors.", "network": "The steps were listed by rule: the loss of each ligand, the scissions of small fragments, chosen transfers of H and of ligands, and the ways to volatile products. A step outside that list may be faster. A metal complex or silane that any of our cycles doses is taken only in the pose in which it lands, even where a step makes it on the face. Some have a form that is lower by 0.2 to about 2 eV, so such a step can be far too slow. A larger ligand breaks down only by the one or two routes that a rough search with the learned potential PET-MAD found easiest, and takes H in one order. That choice matters: for one Ru precursor, adding other cycles' carbon fragments cut the growth 7 to 600 times, and the precursor's own deposition thousands of times.", "rates": "Harmonic transition-state theory, on the adsorbates' own modes less a saddle's lowest, with those under 50 cm⁻¹ raised to that, and ideal gases with their full entropy. There's no tunnelling, and equivalent paths count once. Diffusion and a molecule's landing in its adsorbed state are assumed to have no barrier. An atom joins or leaves a solid, with no barrier, as a bare adatom. On a flat face a lone one usually lies well above the solid, so the last ligand may leave more easily at a real step or island. A metal atom can also do so with one of the face's O, as at a kink, and in a further run with one halogen. Either can give etching, which may or may not be real. Where DFT's layers of a compound film's own elements, or of Al or Zn, gather into islands, atoms also pass straight between those and the solids, which can speed etching as well as growth, though a step's values are a lone adatom's. Other atoms first have to leave theirs.", "simulation": "Our own mean-field rate equations, with 15 sites a nm² and nothing fitted to measurements, ran from the clean face for up to 100 cycles. Residues can go on building up for thousands, so even a growth that isn't marked as still changing may later fall, or stop. By-products never return, one with a metal, Si or B but no C or H leaves no faster than its vapour pressure in that functional allows (where it isn't also a reactant, and the calculated solids and 100 Pa of O2 can make it up; RPBE's is often many powers of ten above the others', and can give false etching), and the face keeps its structure. In a cycle, residues stay on top and block the face, and a solid that their chemical potentials favour is only noted. The precursor was also run by itself, on the steps that all its cycles on this face share, and once more with its metal's carbides, nitrides, oxides and phosphides free to grow and one atomic layer of the film within reach. Any carbon of its own can also become graphite, with no barrier, in a third such run, and in no other. In those three its own O, and its N except on a nitride, are crowded as its other fragments are. No other solid has a surface of its own, so the model can miss the growth of an oxide that ends a real window. The cycles ended sooner only where they repeated exactly, or were very slow to integrate. Any others are marked as still changing if their deposit varied by over 5% plus 0.005 atoms a nm² in the last 30, unless they swing. A swing's mean can depend on the time steps. The metal and each calculated compound of the film's two elements can grow, with no barrier to nucleation or to mixing, though a bare metal atom reaches a compound only through its pure solid, and one atomic layer of the earlier film can react in each cycle, or in the whole of a reactant's run by itself. Many windows rest on that depth. Si or B that nothing takes up stays adsorbed, so its dose limits itself by assumption. Bare foreign adatoms that are under 1e-20 a site name no solid, unless the face also holds islands of them, or bare carbon chains.", "crowding": "A fragment's binding weakens as in DFT's layers of it, or of one with the same two or more atoms other than H, and steeply beyond the densest, which a small cell can make too sharp for a large ligand. Any other, and NH3, is raised by the layer's spreading pressure times its van der Waals footprint, and if it's volatile by at most its binding. Any attraction in DFT's layers is left out, unless single atoms gather into islands. A gas with a calculated vapour pressure counts as volatile above 1e-4 Pa, a sharp switch that can itself start or stop the growth. Only this cycle's own layers lend their curves, so another cycle on this face may crowd the same fragment differently. A molecule that may lie on top of the layer takes almost no room, so one that evaporates slowly can pile up past a layer. A metal complex's saddle is raised as its reactants are, and any other by the mean of its two sides. There are no hydrogen bonds between unlike species, so NH3 and H2O are hindered too much. In 5678 of our rev-vdW-DF2 calculations of a fragment or a saddle in a layer of another, made after this rule was chosen, the mean rise was 0.52 eV, and 0.80 eV by this rule, whose mean error was 0.50 eV (77% of the rises' mean size). 40% of those layers were of O, CO, Cl or F, and 75% on pure metals. A full layer can jam, since a step's products need their whole size in it, which can give a false lack of growth. Growth can be very sensitive to those sizes: making one residue 7% smaller cut one cycle's a hundredfold, and giving fragments that differ only in H their own sizes, in place of one, moved some onsets by over 200 K, in several functionals alike. The model also assumes that H crowds only H, that bare metal atoms crowd only each other, that a co-reactant's own O, N, halogen, Si, B, Al or Zn species crowd only each other (but for O beside a halide or oxide precursor), and that all the rest crowd each other. In DFT's layers those groups do crowd each other. The assumption stands in for a real layer's defects and for reactions on top of it, so the groups' amounts can add up to more than a real face holds. One further run has a single group. Where a layer was calculated in two cells, and its lone fragment binds more strongly in the wider one than in the narrower, that gain is left out, as is any smaller repulsion."}, "checks_against_measurements": ["This model missed our pass mark against published processes (70% of each outcome right, and temperatures within 50 K, better than guessing their median and 75% in order). So did an earlier version, whose cases guided its changes. It ran at its own doses, on flat faces, and is fitted to no case, but wasn't built blind to any. Growth counted, self-limited or not, at any temperature that the paper tried, unless one foreign solid stayed favoured. The figures are rev-vdW-DF2's. Its new cases are too few for a pass. Of 6 processes that grew the metal, it grew it in 3, but all of those are just old cases with one more dose. In 6 that grew an oxide or a nitride, it grew no metal, but nothing else either. For 7 precursors, its temperatures of decomposition were a mean 219 K from the published ones (42% of the absolute temperature; +162 K with its sign), or 120 K (23%; +40 K) if their carbon can become graphite, against 85 K for guessing their median. Many of the published ones are only upper bounds, and one is disputed. On the old cases, which are no test of the changes, it grew the metal in 19 of the 24 that did (RPBE in 4, and rev-vdW-DF2 in 2 if every adsorbate crowds every other), and wrongly in 3 of the 11 that didn't. It was off by 78 K (16%; +58 K) in 18 lowest reported temperatures of growth, against 47 K for guessing, and by 267 K (50%; +255 K) in 8 of decomposition, or 126 K (24%; +37 K) with graphite, against 86 K. Temperatures outside 50 to 650 °C count as those ends, and without graphite 9 of the 15 precursors didn't decompose below 650 °C. Most of the processes that grew the metal burn the ligands of Ru, Rh or Ir, and none confirms the model's growth from a chloride, or of a silicide or an aluminide.", "The model also missed our pass mark on published processes for Co, Cu, Ni, Pt, W and four nitrides, with no silicide or aluminide among them. They were listed beforehand, but the model was then changed after runs on closely related cycles, and a few weren't calculated. In rev-vdW-DF2 it grew the metal in 13 of 15 that did (7 if every adsorbate crowds every other, and 4 in RPBE), though two of those were only a Cu precursor's own decomposition. The count stayed at 13 until more of nitrogen's steps were added, which made it 14, but that came after these results had been seen, so the gain is no test. It grew the metal in just 2 of 12 more that had been set aside as poorer tests. It grew a conducting nitride in 2 of 10 that did, and only from 450 °C. Of 28 that gave an oxide, another nitride or nothing, it wrongly grew the conductor in 11 (4 with that crowding), and nothing in 14. With O₂ or O₃ as the only co-reactant, all 12 processes of Co, Cu, Ni and W really gave oxides, but it gave the metal in 7. It was off by a mean 122 K (23% of the absolute temperature; +89 K with its sign) in 11 lowest reported temperatures of growth, most of all on the nitrides, against 79 K for guessing their median. In 11 temperatures of decomposition, many only bounds and none on Cu or Ni, it was off by 264 K (51%; +264 K), or 135 K (26%; +84 K) with graphite, against 66 K. Those figures count as 650 °C the 2 that didn't grow below that, and the 7 that didn't decompose (1 with graphite).", "Against the tabulated enthalpies of 26 whole reactions of 12 precursors (halides, carbonyls and RuO₄), for each molecule of precursor, the mean absolute error was 1.57 eV (47% of the mean size) in rev-vdW-DF2, 1.59 (47%) in r²SCAN+rVV10, 1.94 (57%) in optB88-vdW and 1.76 (52%) in RPBE. Every one was too far uphill in every method, so the methods' spread doesn't show this error. VASP repeated three of them in all but RPBE, and was a further 0.05 to 0.36 eV uphill (2% to 13% of the error). In rev-vdW-DF2, 93 differences between them of over 0.3 eV (5.1 on average) were 15% off, and 95% had the right sign. So rev-vdW-DF2 missed our pass mark (0.5 eV and 15%). For 3 that burn two precursors' ligands, the mean absolute error was 5.53 eV (8.9% of the mean size) in rev-vdW-DF2, 4.46 (7.1%) in r²SCAN+rVV10, 5.67 (9.1%) in optB88-vdW and 4.88 (7.8%) in RPBE. So rev-vdW-DF2 missed our pass mark (the same).", "Against 15 barriers of small molecules on Ru, Rh, Ir and NiAl, derived from measurements (three are those of functionals that match molecular beams, one of them RPBE), the mean absolute error was 0.41 eV (46% of the mean size) in rev-vdW-DF2, 0.50 (55%) in r²SCAN+rVV10, 0.35 (39%) in optB88-vdW and 0.16 (18%) in RPBE. On average rev-vdW-DF2 put the 7 from the gas 0.56 eV (77%) too low, the 5 splittings on the surface 0.29 eV (31%) too low and the 3 recombinations 0.28 eV (22%) too high. In rev-vdW-DF2, 29 differences between them of over 0.2 eV (0.87 on average) were 58% off, and 86% had the right sign. So rev-vdW-DF2 missed our pass mark (0.2 eV and 25%, with differences under 50% off and 85% right in sign). RPBE met it. Trends between faces are barely tested. No measured case had a halogen, a precursor or a large ligand, or was on Mo or a silicide.", "Against 9 binding energies of H, O and small molecules on Ru, Rh and Ir, derived from measurements, the mean absolute error was 0.33 eV (29% of the mean size) in rev-vdW-DF2, 0.49 (43%) in r²SCAN+rVV10, 0.33 (29%) in optB88-vdW and 0.29 (25%) in RPBE. In rev-vdW-DF2, all of them were too strong. RPBE's error is mostly that of NH₃ and two alkanes, which it binds too weakly or not at all. In rev-vdW-DF2, 7 differences between them of over 0.2 eV (0.61 on average) were 25% off, and 100% had the right sign. So rev-vdW-DF2 missed our pass mark (0.2 eV and 25%, with differences under 50% off and 85% right in sign). Trends between faces are barely tested. No measured case had a halogen, a precursor or a large ligand, or was on Mo or a compound."], "this_network": {"fragments": 58, "steps": {"with a saddle": 81, "with no saddle on their lowest proposed path": 4, "with an estimated top": 3, "dropped, since a fragment of theirs falls apart by itself": 1}, "layers": 15}, "how_steps_are_given": "Each functional's list is the reaction energy and the barrier (electronic, in eV), and log10 of the rate constant per second at 200, 300 and 400 °C. All are for the bare face, and count from reactants that lie apart, so crowding changes them. A rate is the constant times each reactant's coverage, and a landing's is for one site at its dose's pressure. The bonds and the prefactor are rev-vdW-DF2's, and the prefactor goes with the electronic barrier at 300 °C. The lists of fastest steps rank only scissions, chosen transfers and desorption, and not additions or most other reverse steps, which may be faster.", "cycle": {"simulation": "rev-vdW-DF2's at 400 °C", "outcome": "no growth of CoSi2, with solid C favoured", "route": "A closed route for one unit of film, which doesn't run at any useful rate. It's pieced together from the commonest steps in any of that simulation's cycles, with a preference for taking up a co-reactant and for ordinary by-products.", "net": {"reaction": "Co(CH2CHCH2)(CO)3(g) + Si2H6(g) → CoSi2(s) + CH3CHCH2(g) + 3 CO(g) + 5/2 H2(g)", "electronic energy, and free energy at 200, 300 and 400 °C with each gas at 1 bar, in eV": {"rev-vdW-DF2": [0.13, -2.75, -3.3, -3.85], "r²SCAN+rVV10": [0.21, -2.67, -3.23, -3.78], "optB88-vdW": [0.36, -2.52, -3.07, -3.62], "RPBE": [0.2, -2.68, -3.24, -3.79]}, "agreement": "The functionals agree on the sign at 300 °C, where they differ by up to 0.23 eV, or 7% of its mean size.", "by_other_methods": {"about": "Enthalpy at 298 K, partly from measurement. The gases and the solid's free atoms are in each method, in Gaussians, with rev-vdW-DF2's vibrations. The atoms condense by their elements' measured enthalpies of sublimation (CRC Handbook, 2000), and a compound forms from its elements in rev-vdW-DF2. It has no spin–orbit coupling, whose lowering of a heavy atom would put deposition further downhill. No rate or simulation uses it. Against the tabulated enthalpies of 12 reductions of gaseous halides and oxides by H₂, the mean absolute error was 0.46 eV (20% of the mean size) in ωB97M-V, 0.55 (23%) in ωB97M(2) and 0.35 (15%) in CCSD(T). So ωB97M-V missed our pass mark (0.5 eV and 15%). On the 26 reactions by which the slabs' methods were checked, the mean absolute error was 0.72 eV (21% of the mean size) in ωB97M-V, 0.85 (25%) in ωB97M(2) and 0.32 (9.4%) in CCSD(T). On the 3 that burn ligands, the mean absolute error was 1.68 eV (2.7% of the mean size) in ωB97M-V, 1.68 (2.7%) in ωB97M(2) and 0.32 (2.1%) in CCSD(T) (on the 1 that gave a value). No scored case had Rh or Ir. The double hybrid ωB97M(2) can break down on Ni and Co complexes: it gives 4.0 eV for Ni(CO)4 → Ni + 4 CO, over twice CCSD(T)'s 1.9. No scored case had Co.", "enthalpy_at_25_°C_eV": {"ωB97M-V": -2.34, "ωB97M(2)": 1.34}}}, "doses": [{"dose": "Co(CH2CHCH2)(CO)3", "sum": "Co(CH2CHCH2)(CO)3(g) + CH* + 2 Si* → CoSi2(s) + CH3CHCH2(g) + 3 CO(g) + 1/2 C2*", "steps": [{"step": "Co(CH2CHCH2)(CO)3(g) → Co(CH2CHCH2)(CO)3*", "rev-vdW-DF2": [-0.53, 0.0, 3.8, 3.7, 3.4], "r²SCAN+rVV10": [-0.64, 0.0, 3.8, 3.7, 3.7], "optB88-vdW": [-0.67, 0.0, 3.8, 3.7, 3.7], "RPBE": [0.31, 0.31, -4.2, -3.4, -2.8]}, {"step": "Co(CH2CHCH2)(CO)3* → Co(CO)3* + CH2CHCH2*", "note": "Its top isn't a converged saddle, but is held where a learned potential's was. In DFT further bonds parted beyond its top.", "rev-vdW-DF2": [-2.6, 0.1, 11.2, 11.4, 11.5], "r²SCAN+rVV10": [-3.02, 0.14, 10.8, 11.0, 11.2], "optB88-vdW": [-2.37, 0.09, 11.3, 11.4, 11.6], "RPBE": [-2.06, 0.0, 12.2, 12.2, 12.2], "log10_prefactor": 12.3}, {"step": "Co(CO)3* → Co(CO)2* + CO*", "rev-vdW-DF2": [-0.3, 0.31, 9.8, 10.4, 10.8], "r²SCAN+rVV10": [-0.3, 0.44, 8.4, 9.2, 9.7], "optB88-vdW": [-0.36, 0.28, 10.1, 10.6, 10.9], "RPBE": [-0.39, 0.3, 9.9, 10.4, 10.8], "bonds_at_the_saddle": "Co–C 2.16 Å", "log10_prefactor": 13.1}, {"step": "Co(CO)2* → Co(CO)* + CO*", "note": "Its lowest proposed path had no saddle. Any further barrier is the height of a pose on that path over the lowest one.", "rev-vdW-DF2": [-1.37, 0.12, 12.2, 12.5, 12.7], "r²SCAN+rVV10": [-1.51, 0.19, 11.4, 11.8, 12.1], "optB88-vdW": [-1.23, 0.22, 11.1, 11.6, 11.9], "RPBE": [-1.32, 0.22, 11.1, 11.6, 12.0], "log10_prefactor": 13.5}, {"step": "Co(CO)* → Co* + CO*", "rev-vdW-DF2": [-0.18, 0.56, 6.8, 7.8, 8.5], "r²SCAN+rVV10": [-0.1, 0.66, 5.8, 7.0, 7.8], "optB88-vdW": [-0.23, 0.59, 6.5, 7.6, 8.3], "RPBE": [-0.23, 0.62, 6.2, 7.3, 8.1], "bonds_at_the_saddle": "Co–C 2.11 Å", "log10_prefactor": 12.7}, {"step": "CO* → CO(g)", "times": "3", "rev-vdW-DF2": [1.72, 1.72, -1.8, 1.2, 3.3], "r²SCAN+rVV10": [1.85, 1.85, -3.2, 0.1, 2.4], "optB88-vdW": [1.71, 1.71, -1.7, 1.3, 3.4], "RPBE": [1.39, 1.39, 1.7, 4.1, 5.8], "log10_prefactor": 16.3}, {"step": "CH* → C* + H*", "rev-vdW-DF2": [0.91, 1.78, -4.4, -1.2, 0.9], "r²SCAN+rVV10": [0.86, 1.88, -5.4, -2.1, 0.2], "optB88-vdW": [0.91, 1.8, -4.6, -1.4, 0.8], "RPBE": [0.96, 1.86, -5.2, -1.9, 0.4], "bonds_at_the_saddle": "C–H 1.75 Å", "log10_prefactor": 14.4}, {"step": "CH2CHCH2* + H* → CH3CHCH2*", "rev-vdW-DF2": [-0.42, 0.43, 8.5, 9.3, 9.9], "r²SCAN+rVV10": [-0.21, 0.56, 7.2, 8.2, 9.0], "optB88-vdW": [-0.59, 0.44, 8.4, 9.2, 9.8], "RPBE": [-0.62, 0.4, 8.9, 9.6, 10.2], "bonds_at_the_saddle": "C–H 1.52 Å", "log10_prefactor": 13.1}, {"step": "CH3CHCH2* → CH3CHCH2(g)", "rev-vdW-DF2": [1.36, 1.36, 4.1, 6.5, 8.1], "r²SCAN+rVV10": [1.53, 1.53, 2.3, 5.0, 6.8], "optB88-vdW": [1.45, 1.45, 3.2, 5.7, 7.5], "RPBE": [0.61, 0.61, 12.1, 13.1, 13.1], "log10_prefactor": 18.4}, {"step": "2 C* → C2*", "times": "1/2", "rev-vdW-DF2": [-0.64, 0.95, 3.5, 5.2, 6.4], "r²SCAN+rVV10": [-0.49, 1.35, -0.8, 1.7, 3.5], "optB88-vdW": [-0.66, 4.1, 5.7, 6.9], "RPBE": [-0.55, 1.14, 1.5, 3.6, 5.0], "bonds_at_the_saddle": "C–C 2.17 Å", "log10_prefactor": 13.6}, {"step": "Co* → Co(s)", "reaction_energy_eV": {"rev-vdW-DF2": 1.18, "r²SCAN+rVV10": 1.08, "optB88-vdW": 1.07, "RPBE": 1.26}}, {"step": "1/2 Co(s) + Si* → 1/2 CoSi2(s)", "times": "2", "reaction_energy_eV": {"rev-vdW-DF2": -0.68, "r²SCAN+rVV10": -0.55, "optB88-vdW": -0.61, "RPBE": -0.56}}]}, {"dose": "Si2H6", "sum": "Si2H6(g) + 1/2 C2* → 5/2 H2(g) + CH* + 2 Si*", "steps": [{"step": "Si2H6(g) → 2 SiH2* + 2 H*", "note": "No minimum was found for Si2H6*, whose pieces stand for it.", "rev-vdW-DF2": [-2.1, 0.0, 5.0, 5.0, 4.9], "r²SCAN+rVV10": [-2.85, 0.0, 5.0, 5.0, 4.9], "optB88-vdW": [-1.72, 0.0, 5.0, 5.0, 4.9], "RPBE": [-1.16, 0.0, 5.0, 5.0, 4.9]}, {"step": "C2* → 2 C*", "times": "1/2", "rev-vdW-DF2": [0.64, 1.59, -3.5, -0.6, 1.4], "r²SCAN+rVV10": [0.49, 1.84, -6.2, -2.8, -0.5], "optB88-vdW": [0.66, 1.55, -3.1, -0.3, 1.7], "RPBE": [0.55, 1.69, -4.5, -1.5, 0.7], "bonds_at_the_saddle": "C–C 2.17 Å", "log10_prefactor": 13.3}, {"step": "SiH2* → SiH* + H*", "times": "2", "rev-vdW-DF2": [-0.36, 0.02, 12.9, 12.9, 12.9], "r²SCAN+rVV10": [-0.53, 0.0, 13.0, 13.1, 13.1], "optB88-vdW": [-0.28, 0.09, 12.2, 12.3, 12.4], "RPBE": [-0.4, 0.0, 13.0, 13.1, 13.1], "bonds_at_the_saddle": "Si–H 2.02 Å", "log10_prefactor": 13.1}, {"step": "SiH* → Si* + H*", "times": "2", "rev-vdW-DF2": [0.36, 0.63, 7.0, 8.1, 8.9], "r²SCAN+rVV10": [0.41, 0.77, 5.5, 6.9, 7.9], "optB88-vdW": [0.27, 0.56, 7.8, 8.8, 9.5], "RPBE": [0.41, 0.68, 6.4, 7.7, 8.5], "bonds_at_the_saddle": "Si–H 2.20 Å", "log10_prefactor": 13.7}, {"step": "C* + H* → CH*", "rev-vdW-DF2": [-0.91, 0.87, 4.3, 5.9, 7.0], "r²SCAN+rVV10": [-0.86, 1.02, 2.8, 4.7, 6.0], "optB88-vdW": [-0.91, 4.2, 5.8, 6.9], "RPBE": [-0.96, 0.9, 4.0, 5.7, 6.8], "bonds_at_the_saddle": "C–H 1.75 Å", "log10_prefactor": 13.6}, {"step": "2 H* → H2*", "times": "5/2", "rev-vdW-DF2": [0.13, 0.34, 10.7, 11.4, 11.8], "r²SCAN+rVV10": [0.29, 0.49, 9.2, 10.1, 10.7], "optB88-vdW": [0.09, 0.34, 10.7, 11.4, 11.8], "RPBE": [0.07, 0.31, 11.1, 11.7, 12.1], "bonds_at_the_saddle": "H–H 1.38 Å", "log10_prefactor": 14.4}, {"step": "H2* → H2(g)", "times": "5/2", "rev-vdW-DF2": [0.39, 0.39, 11.3, 11.8, 12.2], "r²SCAN+rVV10": [0.52, 0.52, 9.9, 10.7, 11.2], "optB88-vdW": [0.36, 0.36, 11.6, 12.1, 12.4], "RPBE": [0.22, 0.22, 13.0, 13.1, 13.1], "log10_prefactor": 15.3}]}]}, "competing_reactions": {"fastest_steps_of_each_reactant_and_ligand": {"Co(CH2CHCH2)(CO)3*": [{"step": "Co(CH2CHCH2)(CO)3* → Co(CH2CHCH2)(CO)3(g)", "rev-vdW-DF2": [0.53, 0.53, 12.1, 12.9, 13.1], "r²SCAN+rVV10": [0.64, 0.64, 10.9, 11.9, 12.6], "optB88-vdW": [0.67, 0.67, 10.6, 11.6, 12.4], "RPBE": [-0.31, 0.0, 13.0, 13.1, 13.1], "log10_prefactor": 17.6}, {"step": "Co(CH2CHCH2)(CO)3* → Co(CO)3* + CH2CHCH2*", "values": "as above"}, {"step": "Co(CH2CHCH2)(CO)3* → Co(CH2CHCH)(CO)3* + H*", "rev-vdW-DF2": [-1.52, 0.1, 11.2, 11.1, 11.0], "r²SCAN+rVV10": [-2.07, 0.0, 13.0, 13.1, 13.0], "optB88-vdW": [-1.25, 0.36, 8.4, 8.8, 9.1], "RPBE": [-0.62, 1.09, 0.7, 2.4, 3.7], "bonds_at_the_saddle": "C–H 1.69 Å", "log10_prefactor": 12.0}], "CH2CHCH2*": [{"step": "CH2CHCH2* → CH2CHCH* + H*", "rev-vdW-DF2": [-0.18, 0.66, 6.3, 7.4, 8.2], "r²SCAN+rVV10": [-0.31, 0.62, 6.8, 7.8, 8.5], "optB88-vdW": [-0.17, 0.7, 5.9, 7.0, 7.9], "RPBE": [-0.08, 0.73, 5.6, 6.8, 7.7], "bonds_at_the_saddle": "C–H 1.18 Å", "log10_prefactor": 13.2}], "CO*": [{"step": "CO* → CO(g)", "values": "as above"}, {"step": "CO* → C* + O*", "rev-vdW-DF2": [-0.12, 2.06, -9.5, -5.8, -3.2], "r²SCAN+rVV10": [-0.36, 2.14, -10.3, -6.5, -3.8], "optB88-vdW": [-0.15, 2.07, -9.5, -5.8, -3.2], "RPBE": [0.16, 2.39, -13.0, -8.6, -5.6], "bonds_at_the_saddle": "C–O 1.78 Å", "log10_prefactor": 12.4}]}, "the_precursor_alone": {"about": "One dose and purge of the precursor on the clean face at 400 °C, in rev-vdW-DF2's simulation.", "gases_given_off_less_taken_up_per_nm2": {"CO(g)": 11, "H2(g)": 3.6, "Co(CH2CHCH2)(CO)3(g)": -3.6, "C2H2(g)": 0.0073}, "left_on_each_nm2": {"Si*": 5.1, "Co*": 4.0, "CHCHCH*": 3.6}, "one_of_its_routes": "Co(CH2CHCH2)(CO)3(g) → Co* + CHCHCH* + 3 CO(g) + H2(g)", "steps": [{"step": "Co(CH2CHCH2)(CO)3(g) → Co(CH2CHCH2)(CO)3*", "values": "as above"}, {"step": "Co(CH2CHCH2)(CO)3* → Co(CO)3* + CH2CHCH2*", "values": "as above"}, {"step": "Co(CO)3* → Co(CO)2* + CO*", "values": "as above"}, {"step": "Co(CO)2* → Co(CO)* + CO*", "values": "as above"}, {"step": "CH2CHCH2* → CH2CHCH* + H*", "values": "as above"}, {"step": "CH2CHCH* → CHCHCH* + H*", "rev-vdW-DF2": [-0.37, 5.2, 6.7, 7.7], "r²SCAN+rVV10": [-0.55, 0.87, 5.4, 6.8, 7.8], "optB88-vdW": [-0.32, 0.97, 4.4, 6.0, 7.1], "RPBE": [-0.28, 0.92, 4.9, 6.4, 7.5], "bonds_at_the_saddle": "C–H 1.77 Å", "log10_prefactor": 14.5}, {"step": "Co(CO)* → Co* + CO*", "values": "as above"}, {"step": "CO* → CO(g)", "times": "3", "values": "as above"}, {"step": "2 H* → H2*", "values": "as above"}, {"step": "H2* → H2(g)", "values": "as above"}]}, "by_thermodynamics": {"about": "Each reactant's most favourable overall reaction by itself or with the film, whatever its rate, among the calculated solids and this network's gases, by rev-vdW-DF2's free energy at 300 °C.", "Co(CH2CHCH2)(CO)3": {"reaction": "17/2 CoSi2(s) + Co(CH2CHCH2)(CO)3(g) → 19/2 CoSi(s) + 3/2 SiO2(s) + 6 SiC(s) + 5/2 H2(g)", "electronic energy, and free energy at 200, 300 and 400 °C with each gas at 1 bar, in eV": {"rev-vdW-DF2": [-11.69, -11.76, -11.69, -11.6], "r²SCAN+rVV10": [-12.51, -12.58, -12.5, -12.42], "optB88-vdW": [-12.02, -12.09, -12.01, -11.93], "RPBE": [-8.55, -8.62, -8.55, -8.46]}, "agreement": "The functionals agree on the sign at 300 °C, where they differ by up to 3.95 eV, or 35% of its mean size."}, "Si2H6": {"reaction": "Si2H6(g) → 2 Si(s) + 3 H2(g)", "electronic energy, and free energy at 200, 300 and 400 °C with each gas at 1 bar, in eV": {"rev-vdW-DF2": [-0.58, -1.56, -1.74, -1.92], "r²SCAN+rVV10": [-0.48, -1.46, -1.64, -1.82], "optB88-vdW": [-0.52, -1.49, -1.67, -1.86], "RPBE": [-0.12, -1.1, -1.28, -1.46]}, "agreement": "The functionals agree on the sign at 300 °C, where they differ by up to 0.46 eV, or 29% of its mean size."}}, "decomposition_in_the_gas": {"method": "Single points in Gaussian bases in our DFT code, on PBE0-D3(BJ) structures, for the single steps that a search with the learned potential OrbMol-v2 found likeliest. Saddles have transition-state theory's rates, and bonds that break without one a ceiling, from rejoining at every collision. The rates are for 10 Pa of the vapour in 100 Pa of N2, and are forward ones alone, so less is lost where the products rejoin. Surfaces, chains and routes of several steps aren't counted, and can be far faster. Against 5 measured rates of silanes' and aluminium alkyls' eliminations at high pressure, the rates were off by a mean factor of 18.1 in ωB97M-V, 19.8 in PBE0-D3(BJ) and 86.0 in r²SCAN-D4. As free-energy barriers, in ωB97M-V, 8 differences between them of over 0.2 eV (0.68 on average) were 29% off, and 100% had the right sign. So ωB97M-V missed our pass mark (tenfold, with differences under 50% off and 85% right in sign). No transition metal's rate was checked, nor the slowing at low pressure. These rates aren't in the simulation.", "Co(CH2CHCH2)(CO)3": {"fastest_at_400_°C": "Co(CH2CHCH2)(CO)3 → Co(CH2CHCH2)(CO)2 + CO", "log10 of a ceiling on the calculated channels' forward rate per second at 200, 300 and 400 °C": {"ωB97M-V": [5.6, 6.3, 6.6], "PBE0-D3(BJ)": [4.8, 5.8, 6.3], "r²SCAN-D4": [3.1, 4.9, 5.8], "ωB97M(2)": [0.8, 3.6, 5.1], "CCSD(T)": [4.6, 5.7, 6.3]}}, "Si2H6": {"fastest_at_400_°C": "Si2H6 → SiH4 + SiH2", "doubts": ["Some of these results are doubtful; see the notes after them."], "log10 of the calculated channels' forward rate per second at 200, 300 and 400 °C": {"ωB97M-V": [-7.6, -3.8, -1.2], "PBE0-D3(BJ)": [-9.8, -5.4, -2.5], "r²SCAN-D4": [-9.9, -5.5, -2.6], "ωB97M(2)": [-8.0, -4.1, -1.5], "CCSD(T)": [-8.0, -4.1, -1.5]}, "notes_on_the_results": {"doubts": ["This molecule is one of the check's. At 327 °C and high pressure, ωB97M-V's rate for single molecules is 25 times too fast."]}}}}, "simulated_growth": {"about": "Simulated every 25 °C. Growth is the metal's atoms a nm² in the last cycle, and counts from 0.15. It's unlimited, as in chemical vapour deposition, if it's over 30 or if a dose of the precursor by itself still deposits over a quarter as much after 200 to 1,900 s of it, on the shared steps, which lack any traps or routes that this cycle's add. That deposit may then still be changing, by tenfold or more. What one reactant deposits otherwise is named at about that share, and etching is a net loss of the metal. Such rates assume an endless supply of gas. Self-limited growth needn't be saturated, since the cycle may clear the residues that stop a reactant by itself. A window is where growth is self-limited, the metal's share of the deposit is within 9 at.% of the film's, the precursor doesn't go on depositing with its residues, and no foreign solid is named. One is named only if it's favoured at the end of every dose (in unlimited growth, of the precursor's), among the elements and the incomplete set of compounds, nearly all binary, that were calculated. The face also has to hold over one atom a nm² of each of its foreign elements, even if only in whole ligands, so a solid may be favoured within a window too. Of several, the one that gains most for each of its atoms is named, though another may be more stable. All four functionals put every checked deposition from a halide, a carbonyl or RuO4 too far uphill, by about half of its enthalpy's mean size, so a lack of growth, or etching, may be false even where they agree.", "doubt": "The precursor's carbon has no sink in the model's main runs, so any that stays shuts the face, and limits the growth by assumption. A lack of deposition by the precursor alone, or a window's upper end, is therefore no sign that it's stable. In the other limit, if its carbon can also become graphite with no barrier, which may be too easy, the precursor alone first goes on depositing at 475 °C in rev-vdW-DF2. Only bare C atoms and chains become graphite, so any other fragments can jam the face, and delay that by over 100 K.", "rev-vdW-DF2": {"outcomes": {"50 °C": "no growth of CoSi2", "75 to 650 °C": "no growth of CoSi2, with solid C favoured"}, "°C": [100, 150, 200, 250, 300, 350, 400], "Co in a cycle": [0.015, 0, 0, 0, 0, 0, 0.0085], "Si in a cycle": [0.029, 0, 0, 0, 0, 0, 0.017], "Co from the precursor alone, with no sink for its carbon": [0, 0, 0, 0, 0, 0, 0], "Co from the precursor alone, if its residues can form solids, and its carbon graphite, with no barrier": [0, 0, 0, 0, 0, 0, 0], "still_changing_in_the_last_cycle": "50, 100 and 425 to 475 °C", "earlier_cycles_that_did_grow_where_the_last_doesn't,_if_ten_or_more": {"125 °C": 17, "250 °C": 11, "275 °C": 10}, "C left in broken ligands by its first dose": [3.6, 4.2, 6.7, 10, 10, 11, 11], "at_400_°C_where_the_cycles_give_no_growth": {"left_on_each_nm2": {"Si*": 15, "CHCHCH*": 4.4, "C2*": 0.71}, "most_limiting_step": "None was confirmed. Making CHCHCH* → C2H2* + CH* ten times faster both ways raises the growth a few cycles later from 0.0084 to 0.15, the most of 19 tried that pile up no residue, but that gain fades. Over the last 20 of 200 more cycles the mean growth is 0.007 with that haste, and 0.0068 without. No other step was followed so long."}}, "r²SCAN+rVV10": {"outcomes": {"50 to 75 °C": "no growth of CoSi2", "100 to 125 °C": "no growth of CoSi2, with solid SiC favoured", "150 to 650 °C": "no growth of CoSi2, with solid C favoured"}, "°C": [100, 150, 200, 250, 300, 350, 400], "Co in a cycle": [0, 0, 0, 0, 0, 0, 0], "Si in a cycle": [0, 0, 0, 0, 0, 0, 0], "Co from the precursor alone, with no sink for its carbon": [0, 0, 0, 0, 0, 0, 0], "Co from the precursor alone, if its residues can form solids, and its carbon graphite, with no barrier": [0, 0, 0, 0, 0, 0, 0], "still_changing_in_the_last_cycle": "75 and 500 to 525 °C", "C left in broken ligands by its first dose": [6.5, 8.2, 11, 14, 15, 15, 15], "at_400_°C_where_the_cycles_give_no_growth": {"left_on_each_nm2": {"Si*": 15, "CHCHCH*": 5.0}}}, "optB88-vdW": {"outcomes": {"50 to 75 °C": "no growth of CoSi2, with solid SiC favoured", "100 to 650 °C": "no growth of CoSi2, with solid C favoured"}, "°C": [100, 150, 200, 250, 300, 350, 400], "Co in a cycle": [0, 0, 0, 0, 0, 0, 0.027], "Si in a cycle": [0, 0, 0, 0, 0, 0, 0.054], "Co from the precursor alone, with no sink for its carbon": [0.0089, 0.013, 0, 0, 0, 0, 0], "Co from the precursor alone, if its residues can form solids, and its carbon graphite, with no barrier": [0.0089, 0.013, 0, 0, 0, 0, 0], "still_changing_in_the_last_cycle": "50 to 100 and 400 to 450 °C", "C left in broken ligands by its first dose": [3.4, 5.3, 9.8, 10, 10, 10, 11], "at_400_°C_where_the_cycles_give_no_growth": {"left_on_each_nm2": {"Si*": 15, "CHCHCH*": 3.8, "C2*": 1.6}, "most_limiting_step": "None was confirmed. Making CHCHCH* → C2H2* + CH* ten times faster both ways raises the growth a few cycles later from 0.026 to 0.25, the most of 21 tried that pile up no residue, but that gain fades. Over the last 20 of 200 more cycles the mean growth is 0.0019 with that haste, and 0.014 without. No other step was followed so long."}}, "RPBE": {"outcomes": {"50 to 475 °C": "no growth of CoSi2", "500 to 650 °C": "no growth of CoSi2, with solid C favoured"}, "°C": [100, 150, 200, 250, 300, 350, 400], "Co in a cycle": [0, 0, 0, 0, 0, 0, 0], "Si in a cycle": [0.0084, 0, 0, 0, 0, 0, 0.0083], "Co from the precursor alone, with no sink for its carbon": [0, 0, 0, 0, 0, 0, 0], "Co from the precursor alone, if its residues can form solids, and its carbon graphite, with no barrier": [0, 0, 0, 0, 0, 0, 0], "still_changing_in_the_last_cycle": "100 to 125 and 575 to 600 °C", "C left in broken ligands by its first dose": [0, 0, 0, 0, 0, 0.008, 0.014], "at_400_°C_where_the_cycles_give_no_growth": {"left_on_each_nm2": {"Si*": 15, "C2*": 0.19}, "most_limiting_step": "The face is still slowly filling with C, of which the doses remove less than they bring."}}, "rev-vdW-DF2, if every adsorbate crowds every other": {"50 to 75 °C": "no growth of CoSi2", "100 to 450 °C": "no growth of CoSi2, with solid C favoured", "475 °C": "no growth of CoSi2", "500 to 575 °C": "no growth of CoSi2; the precursor by itself deposits more if its residues can form Co3C (which is unstable to its elements at 300 °C, and so stands for an impure film)", "600 to 650 °C": "self-limited growth, with solid C favoured; the precursor by itself deposits more if its residues can form Co3C (which is unstable to its elements at 300 °C, and so stands for an impure film)"}}, "one_simulated_cycle": {"about": "Cycle 100 of rev-vdW-DF2's simulation at 400 °C, on each nm². Only the largest amounts are given.", "doses": [{"dose": "Co(CH2CHCH2)(CO)3", "gases_given_off_less_taken_up": {"CO(g)": 0.025, "H2(g)": 0.01, "Co(CH2CHCH2)(CO)3(g)": -0.0085}, "left_after_its_purge": {"Si*": 15, "CHCHCH*": 4.4, "C2*": 0.7}, "change_in_solids": {}}, {"dose": "Si2H6", "gases_given_off_less_taken_up": {"H2(g)": 0.03, "C2H2(g)": 0.0097, "Si2H6(g)": -0.0085}, "left_after_its_purge": {"Si*": 15, "CHCHCH*": 4.4, "C2*": 0.71}, "change_in_solids": {}}]}, "simulated_window_up_to_400_°C": {"rev-vdW-DF2": "none", "r²SCAN+rVV10": "none", "optB88-vdW": "none", "RPBE": "none", "agreement": "No functional has one.", "rev-vdW-DF2, if every adsorbate crowds every other": "none"}}